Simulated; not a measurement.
{"formula": "CuAs", "space_group": "P6_3/mmc", "property": "orbital make-up of the electronic states", "method": {"name": "r²SCAN, with Löwdin's projections of the states", "program": "our DFT code", "known_error": "In our tests on 61 crystals, our DFT code and VASP agreed within 0.05 eV on a centre and 1 point on a share nine times in ten, but another choice of orbitals often changes a share by 10 to 60% of itself, and typically moves a centre by 0.1 eV, or by 0.3 for an early metal's d and 0.7 for a metal's p."}, "notes": ["Our DFT code projects the states on free atoms' orbitals, made orthogonal by Löwdin's method, and our own script averages over energy, so counts and shares are approximate.", "A shell's centre is the mean energy of the middle 80% of its filled states, over all its element's atoms, and its marks are the means around their 10% and 90% points. Its count includes its share of the bonds, so a formally empty shell has one too.", "Energies are from the Fermi level, and states are counted down to −12 eV, or −17 for As 4s and As 4p. A shell may have gaps between its marks, so its centre is a mean and needn't be a level. Weight in a distant band can pull a mark far out, and the centre too.", "Densities of states are of both spins, and are converged to about 5%, except beside narrow peaks and in dips. Those at the Fermi level are averaged over about 0.1 eV, so beside a steep edge they take in its tail.", "The rest of the states lies in shells that aren't named, such as most elements' outer s, or in no orbital, as between the atoms. Most metals' empty p shells aren't projected on, so their neighbours' counts and shares take in part of that weight."], "values": {"filled_shells": {"Cu 3d": {"electrons_per_atom": 9.6, "centre_eV": -3.72, "lower_mark_eV": -5.0, "upper_mark_eV": -2.4}, "As 4s": {"electrons_per_atom": 1.8, "centre_eV": -11.12, "lower_mark_eV": -13.0, "upper_mark_eV": -4.0}, "As 4p": {"electrons_per_atom": 3.7, "centre_eV": -3.8, "lower_mark_eV": -6.7, "upper_mark_eV": -0.8}}, "states_at_the_fermi_level_per_eV_per_atom": 0.42, "mean_states_per_eV_per_atom_in_ranges_from_the_fermi_level": {"−1.5 to 0 eV": 0.4, "−0.3 to 0 eV": 0.35, "0 to 0.3 eV": 0.47, "0 to 1.5 eV": 0.42}, "shares_at_the_fermi_level_percent": {"As 4p": 66, "Cu 3d": 20, "As 4s": 5, "the rest": 9}, "states_at_the_fermi_level_per_eV_per_atom_of_its_element": {"Cu 3d": 0.17, "As 4s": 0.041, "As 4p": 0.56}}, "structure": {"cell": {"a": 3.831, "c": 4.968}, "sites": [["Cu", "2a", 0, 0, 0], ["As", "2c", "1/3", "2/3", 0.25]], "relaxed_in": "r²SCAN", "starting_structure": "a calculated one from the Materials Project"}, "ground_state": {"method": "r²SCAN", "program": "our DFT code", "energy_above_hull_meV_per_atom": 62, "magnetic_order": "none"}, "notes_on_the_results": {"notes": ["Within 1.5 eV of the Fermi level the density of states, per eV and atom and averaged over about 0.1 eV, is highest (0.48) at +0.20 eV. Within 1.5 eV of the Fermi level it is lowest (0.33) at −0.25 eV."]}, "run_times": {"this_property": ["Our DFT code, r²SCAN single point with density of states (4 atoms, 847 k-points, 5,200-point k-mesh for the density of states): 17 s on 4 vCPUs (AMD EPYC)."]}}